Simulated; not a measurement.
{"formula": "K2ZnP2O7", "space_group": "P4_2/mnm", "property": "Bader charges", "method": {"name": "r²SCAN, with Bader's analysis of the density", "program": "our DFT code", "known_error": "In our tests on over 100 crystals, our DFT code's and VASP's mean charges of an element differed by 0.01 e in the median, and by about 0.3 e at most, in perchlorates, where our DFT code's match a calculation with all the electrons."}, "notes": ["Sites are numbered by element in the order of the structure's list, and are given only where an element's atoms differ by 0.05 e or more.", "A Bader charge is not an oxidation state: in a salt it's usually smaller, and in an alloy it also counts how the atoms share the space.", "Our own script averages the atoms' charges, and gives any maximum of the density on a bond between two like atoms of a non-metal or metalloid to those atoms.", "The remaining notes are on the crystal's structure and ground state.", "The gap in r²SCAN is typically 20 to 30% too narrow, by our tests."], "structure": {"cell": {"a": 7.861, "c": 11.32}, "sites": [["K", "4f", 0.1493, 0.1493, 0], ["K", "4g", 0.3154, 0.6846, 0], ["Zn", "4d", 0, 0.5, 0.25], ["P", "8j", 0.3629, 0.3629, 0.217], ["O", "4e", 0, 0, 0.3337], ["O", "8j", 0.3638, 0.3638, 0.349], ["O", "16k", 0.0789, 0.6963, 0.3413]], "relaxed_in": "r²SCAN", "starting_structure": "a measured one from the Crystallography Open Database"}, "values": {"mean_charges_e": {"K": 0.88, "Zn": 1.41, "P": 3.86, "O": -1.56}, "charges_of_unlike_sites_e": {"O1": -1.62, "O2": -1.57, "O3": -1.53}, "mean_basin_volumes_Å3": {"K": 18.9, "Zn": 10.8, "P": 3.0, "O": 16.7}}, "ground_state": {"method": "r²SCAN", "program": "our DFT code", "energy_above_hull_meV_per_atom": 0, "magnetic_order": "none"}, "notes_on_the_results": {"notes": ["The basins leave out 2% of the cell, where the density is under 0.001 electrons per bohr³."]}, "run_times": {"this_property": ["Our DFT code, r²SCAN single point with Bader charges (48 atoms, 64 k-points): 37 s on 16 vCPUs (AMD EPYC)."]}}